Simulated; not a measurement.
{"step": "AlH3* → AlH2* + H*", "face": "Ni₂Al₃(10-11)", "about": "Part of a network of reactions for the thermal atomic layer deposition of Ni2Al3 on itself. The slab was cut from the crystal at rev-vdW-DF2's lattice (a = 4.023, c = 4.895 Å), and is 8.5 Å thick, with its lowest 56% of atoms held and Al outermost. In rev-vdW-DF2 it had the lowest surface energy of 27 endings of 9 low-index faces that aren't polar, each in its smallest cell, at chemical potentials midway between those of the film's equilibria with its two neighbouring solids. In rev-vdW-DF2's tests of this slab with Cl, CO and an adatom, a finer k-mesh than the energies' moved an energy of adsorption by up to 0.01 eV (0.9%), a wider cell (where the site was the same) by 0.01 eV (0.9%), and more held layers by 0.04 eV (2.9%), where the percentages are of those energies' mean size.", "method": "Plane-wave PAW DFT in our DFT code. rev-vdW-DF2 made the structures and vibrations, from starts that learned potentials proposed, and r²SCAN+rVV10, optB88-vdW and RPBE are single points on those structures. optB88-vdW is close kin to rev-vdW-DF2, so their agreement shows little, and RPBE has no dispersion, so it binds large fragments too weakly. A star marks what is adsorbed. Each fragment is alone in its cell on a clean face, where a film that grows is crowded and rough. Energies are electronic, with no zero-point energy unless they say so. The slab is Al60Ni30, with its lowest 50 atoms held, in a cell of 1.21 nm² by 25 Å, with a dipole correction. Its k-mesh is 2×2 shifted for structures and 3×3 for energies, which are extrapolated from a Gaussian smearing of 0.2 eV. Each energy had a search for lower electronic states. rev-vdW-DF2's also tested for a magnet, and the other methods have spin only where it found one. Wavenumbers are with the slab held still, so by the reduced mass the stretch of a bond to one of its atoms is too low, by up to about half where that atom is much the lighter. Reactants and products are each at their lowest found, and apart, from runs that aren't among those timed here. Free molecules and solids were relaxed in rev-vdW-DF2 too, in cells and meshes of their own, and each method has one cutoff for them and the slab. Atoms count as bonded within 1.22 times the sum of their covalent radii plus 0.1 Å, and hollows of different stacking aren't told apart.", "search": "The learned potential PET-MAD began 18 scans and 40 guesses with the bonds half made, and refined the lowest, which it also tried at 24 other places. Another learned potential climbed from 32 copies of the lowest tops. DFT tried 4 of the lowest paths, and a lower one may exist. Moves between sites and conformers are taken to be faster than the step. One calculator jumped between all these structures, which is the likely cause of any warning on its trajectory's energy.", "known_errors": ["Against 15 barriers of small molecules on Ru, Rh, Ir and NiAl, derived from measurements (three are those of functionals that match molecular beams, one of them RPBE), the mean absolute error was 0.41 eV (46% of the mean size) in rev-vdW-DF2, 0.50 (55%) in r²SCAN+rVV10, 0.35 (39%) in optB88-vdW and 0.16 (18%) in RPBE. On average rev-vdW-DF2 put the 7 from the gas 0.56 eV (77%) too low, the 5 splittings on the surface 0.29 eV (31%) too low and the 3 recombinations 0.28 eV (22%) too high. In rev-vdW-DF2, 29 differences between them of over 0.2 eV (0.87 on average) were 58% off, and 86% had the right sign. So rev-vdW-DF2 missed our pass mark (0.2 eV and 25%, with differences under 50% off and 85% right in sign). RPBE met it. Trends between faces are barely tested. No measured case had a halogen, a precursor or a large ligand, or was on Mo or a silicide.", "In all 26 whole reactions that were checked against tabulated enthalpies (of metal halides, carbonyls and RuO₄), all four methods put the way from the gaseous precursor to the film too far uphill, by a mean 1.6 to 1.9 eV a molecule (47% to 57% of the mean size). Their spread doesn't show this error, and how it's shared among the steps is unknown.", "A random 162 steps were searched again on PET-MAD alone, about three times as hard and from another seed. In rev-vdW-DF2 its top was over 0.1 eV lower (about 14% of a typical barrier) in 24, and that much higher in 11. Only 10 of the lower ones were converged saddles that lead to the products, and those were at most 0.5 eV lower.", "As a test of the program alone, VASP made r²SCAN+rVV10 single points on the same structures for 1099 steps of smaller fragments without spin. Its barriers differed from our DFT code's by a mean 0.004 eV (0.6% of their mean size), and by at most 0.03."], "outcome": "The top is a saddle that was converged on DFT's forces, with a negative curvature along its mode. DFT relaxations from its two sides gave the structures before and after it. Those could stop at 0.05 eV/Å, so either may be a shelf and no true minimum.", "top_above_the_reactants_eV": {"rev-vdW-DF2": 0.42, "r²SCAN+rVV10": 0.5, "optB88-vdW": 0.41, "RPBE": 0.34, "range": "0.16 eV, 38% of their mean size (0.09 eV without RPBE)"}, "top_above_the_free_molecule_eV": {"rev-vdW-DF2": -1.95, "r²SCAN+rVV10": -2.17, "optB88-vdW": -1.91, "RPBE": -1.61, "range": "0.56 eV, 29% of their mean size (0.26 eV without RPBE)", "signs": "agree"}, "reaction_energy_eV": {"rev-vdW-DF2": 0.01, "r²SCAN+rVV10": 0.07, "optB88-vdW": -0.01, "RPBE": -0.02, "range": "0.09 eV, of values near zero (0.08 eV without RPBE)", "signs": "too near zero to tell"}, "rates": {"about": "By transition-state theory, at kT/h over the highest in free energy of the top and the two sides, with no tunnelling, diffusion or count of equivalent paths. Where two fragments meet, a constant is per site, and is to be multiplied by both coverages. The adsorbate's atoms vibrate harmonically on a rigid slab, with imaginary modes and those under 50 cm⁻¹ raised to that, which understates the entropy of what is loosely bound.", "°C": [200, 300, 400], "forward": {"rev-vdW-DF2_zero_point_change_to_the_top_eV": -0.07, "rev-vdW-DF2_prefactor_over_the_top_at_300_°C_per_s": "3.9e+13", "log10_rate_constant_per_s": {"rev-vdW-DF2": [9.8, 10.5, 11.1], "r²SCAN+rVV10": [8.9, 9.8, 10.5], "optB88-vdW": [9.9, 10.7, 11.2], "RPBE": [10.6, 11.2, 11.7], "range": [1.7, 1.4, 1.2], "range_without_RPBE": [1.0, 0.9, 0.7]}}, "backward": {"rev-vdW-DF2_zero_point_change_to_the_top_eV": -0.05, "rev-vdW-DF2_prefactor_over_the_top_at_300_°C_per_s": "1.2e+13", "log10_rate_constant_per_s": {"rev-vdW-DF2": [9.1, 9.9, 10.4], "r²SCAN+rVV10": [8.9, 9.7, 10.2], "optB88-vdW": [9.0, 9.8, 10.3], "RPBE": [9.6, 10.3, 10.7], "range": [0.7, 0.6, 0.5], "range_without_RPBE": [0.2, 0.2, 0.2]}}, "from_the_gas": {"about": "Of an ideal gas that is trapped at every collision, and then either leaves or takes this step, on 15 sites a nm².", "collisions_per_site_and_s_at_10_Pa": [15000.0, 13000.0, 12000.0], "log10_chance_per_collision": {"rev-vdW-DF2": [0.0, 0.0, 0.0], "r²SCAN+rVV10": [0.0, 0.0, 0.0], "optB88-vdW": [0.0, 0.0, 0.0], "RPBE": [0.0, 0.0, 0.0], "range": [0.0, 0.0, 0.0], "range_without_RPBE": [0.0, 0.0, 0.0]}}}, "in_rev-vdW-DF2": {"apart": {"AlH3*": "Al to 4 Al and 1 Ni; H to 1 Al (×3)", "AlH2*": "Al to 4 Al; H to 1 Al (×2)", "H*": "H to 1 Al"}, "along_the_path": {"before": {"eV_against_the_top_on_the_structures_mesh": -0.3, "parting_Al1–H4_Å": 1.89, "bonded": "Al to 4 Al; H to 1 Al (×2)"}, "top": {"eV_against_the_top_on_the_structures_mesh": 0.0, "parting_Al1–H4_Å": 2.89, "bonded": "Al to 4 Al; H to 1 Al (×2)"}, "after": {"eV_against_the_top_on_the_structures_mesh": -0.05, "parting_Al1–H4_Å": 3.35, "bonded": "Al to 4 Al; H to 1 Al; H to 2 Al"}}, "at_the_top": {"bonds_to_the_slab_Å": {"Al1–Al(s)": [2.56, 2.71, 2.85, 3.05], "H3–Al(s)": [1.73], "H4–Al(s)": [1.7]}, "own_bonds_Å": {"Al1–H2": 1.6, "Al1–H3": 1.76}, "bader_charge_e": -1.33, "bader_charges_e": {"Al1": 0.96, "H2": -0.69, "H3": -0.86, "H4": -0.74}, "work_function_eV": {"clean": 3.87, "with_it": 4.23}, "largest_move_of_a_slab_atom_Å": 0.38, "wavenumbers_cm-1": "369i 122 183 241 259 444 588 602 1201 1355 1418 1816", "structure_Å": "Al1 0.00 0.00 1.85; H2 -0.16 -1.04 3.05; H3 -1.63 0.65 1.74; H4 2.66 -1.08 1.54; Al(s) -1.00 -2.22 0.01; Al(s) -2.00 0.40 0.06; Al(s) 1.75 -1.49 0.16; Al(s) 1.14 1.50 0.12"}}, "notes": ["No barrier was sought between the gas and its adsorbed state."], "run_times": ["a search for a fragment's poses with the learned potential PET-MAD (94 atoms): 124 s on 16 vCPUs (AMD EPYC).", "a search for a step's saddles with the learned potential PET-MAD (94 atoms): 664 s on 16 vCPUs (AMD EPYC).", "rev-vdW-DF2 search for a saddle and its ends in our DFT code, with the learned potential PET-MAD choosing the steps, 2 runs (94 atoms): 353 to 457 s each on 16 vCPUs (AMD EPYC, Intel Xeon).", "rev-vdW-DF2 relaxation of a slab in our DFT code (90 atoms): 31 s on 16 vCPUs (AMD EPYC).", "rev-vdW-DF2 single point on a slab in our DFT code, with a search for lower electronic states, 3 runs (90 to 94 atoms): 43 to 650 s each on 16 vCPUs (Intel Xeon).", "r²SCAN+rVV10 single point on a slab in our DFT code, with a search for lower electronic states, 2 runs (90 to 94 atoms): 135 to 196 s each on 16 vCPUs (AMD EPYC, Intel Xeon).", "optB88-vdW single point on a slab in our DFT code, with a search for lower electronic states, 2 runs (90 to 94 atoms): 32 to 146 s each on 16 vCPUs (AMD EPYC, Intel Xeon).", "RPBE single point on a slab in our DFT code, with a search for lower electronic states, 2 runs (90 to 94 atoms): 42 to 82 s each on 16 vCPUs (AMD EPYC, Intel Xeon).", "searches for saddles and their ends with a learned potential, and not DFT (94 atoms): 16 s on one shared H100.", "rev-vdW-DF2 force constants of an adsorbate by finite differences in our DFT code (94 atoms): 410 s on 16 vCPUs (AMD EPYC)."]}